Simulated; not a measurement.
{"formula": "RbCl", "space_group": "Fm-3m", "property": "the electronic and static permittivities, Born charges and optical vibrations at Γ", "method": {"name": "the dielectric response, starting from the crystal as relaxed in BLYP", "program": "our DFT code", "run_in": "BLYP", "as_run": ["Our DFT code calculated the response to a field and the vibrations at Γ by perturbation theory in BLYP, for the relaxed crystal."], "by_quantity": ["birefringence: BLYP, of the electrons alone, at long wavelengths; in size", "refractive index: BLYP, of the electrons alone, at long wavelengths"], "in_general": "Perturbation theory gives the electronic permittivity and, except in most magnets, the Born charges. Where it can't take the ground state's functional, another stands in. Harmonic vibrations give the ions' part. Against measurements, r²SCAN's electronic permittivity was typically 5% off (HSE06's 2%), at worst 31% high or 66% low, and the top frequency 3%. Across 120 crystals, r²SCAN's static permittivity was typically 4% off below 20, and 21% above. Our DFT code gives the electrons' response and force constants. A repeat uses VASP. Our own scripts take slopes where runs give only forces or Berry phases, impose symmetry and sum rules, find the modes, and apply Gonze and Lee's formulas."}, "notes": ["Our DFT code calculated the response to a field and the vibrations at Γ by perturbation theory in BLYP, for the relaxed crystal."], "values": {"electronic_permittivity": 2.22, "static_permittivity": 5.9, "refractive_index": 1.491, "birefringence": 0, "lowest_optical_vibration_at_Γ_in_cm⁻¹": 95, "highest_vibration_at_Γ_without_the_longitudinal_shift_in_cm⁻¹": 95, "highest_vibration_at_Γ_with_the_longitudinal_shift_in_cm⁻¹": 155}, "structure": {"cell": {"a": 6.81}, "sites": [["Rb", "4a", 0, 0, 0], ["Cl", "4b", 0.5, 0.5, 0.5]], "relaxed_in": "BLYP", "starting_structure": "a measured one from the Crystallography Open Database"}, "notes_on_the_results": {"notes": ["Electronic permittivity ε∞, with the ions held: 2.22. Well below the gap and above the vibrations, the mean gives a refractive index of 1.491.", "Born charges in e, as means over directions: Rb +1.16, Cl −1.16.", "Static permittivity, with the ions free and the cell held: 5.92. The ions' part comes from the vibration at 95 cm⁻¹, whose kinetic energy is 71% Cl and 29% Rb.", "Optical vibrations at Γ, without the longitudinal shift, in cm⁻¹: 95* (×3). Those marked * are infrared-active. With the field that a long polar wave brings, the highest frequency in any direction is 155 cm⁻¹."]}, "run_times": {"this_calculation": ["Our DFT code, BLYP DFPT Γ-point phonons, permittivity and Born charges with their ground state (2 atoms, 5×5×5 k-mesh): 3 s on 4 vCPUs (Intel Xeon)."]}}